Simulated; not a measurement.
{"formula": "C14H13CoNO7", "space_group": "P-1", "property": "magnetic ground state among collinear orders", "method": {"name": "r²SCAN+rVV10", "program": "dft", "known_error": "On insulators without a U in our tests, it told rightly whether a magnet has a net moment or is an antiferromagnet in 124 of 135, missed measured ordered moments by 0.4 μB on average, and gave an order to 9 of 22 that really have none. Its competing phases and elements may have used any of our builds. Put on one zero, their energies agreed within 0.13 meV per atom in nine of ten, but about one magnetic run in fifty ended in another state."}, "notes": ["The moments are spins alone, and a site's is that within a sphere whose radius is about 0.4 of its atom's shortest bond.", "A label such as O5 counts that element's sites, in the structure's order.", "Without a U, the gap in r²SCAN+rVV10 of a compound with moments on an open d shell can be several times too narrow."], "caution": "Some of these results are doubtful; see the notes after them.", "values": {"magnetic_order": "ferromagnetic", "kind_of_order_is_decided_in_this_method": false, "net_moment_μB_per_formula_unit": 3.0, "magnetisation_T": 0.11, "site_moments_μB": {"Co": 2.59, "O5": 0.04, "O6": 0.03}, "list_of_orders": [{"order": "spins opposed in all of the Co–Co pairs at 4.63 Å, none at 9.69 Å and all at 10.00 Å", "energy_meV_per_magnetic_atom": -0.7}, {"order": "spins opposed in all of the Co–Co pairs at 4.63 Å, none at 9.69 Å and none at 10.00 Å", "energy_meV_per_magnetic_atom": -0.7}, {"order": "spins opposed in all of the Co–Co pairs at 4.63 Å, all at 9.69 Å and none at 10.00 Å", "energy_meV_per_magnetic_atom": -0.6}, {"order": "spins opposed in all of the Co–Co pairs at 4.63 Å, all at 9.69 Å and all at 10.00 Å", "energy_meV_per_magnetic_atom": -0.6}, {"order": "parallel spins", "energy_meV_per_magnetic_atom": 0}]}, "structure": {"cell": {"a": 4.633, "b": 9.687, "c": 14.812, "alpha": 100.91, "beta": 92.53, "gamma": 95.93}, "sites": [["N", "2i", 0.1142, 0.2894, 0.2683], ["H", "2i", 0.0733, 0.1313, 0.5241], ["H", "2i", 0.0509, 0.4031, 0.6121], ["H", "2i", 0.2137, 0.9329, 0.4307], ["H", "2i", 0.1924, 0.9215, 0.885], ["H", "2i", 0.2592, 0.4968, 0.2643], ["H", "2i", 0.2521, 0.3664, 0.9033], ["H", "2i", 0.3152, 0.7332, 0.3206], ["H", "2i", 0.3519, 0.1365, 0.1994], ["H", "2i", 0.3839, 0.5753, 0.5454], ["H", "2i", 0.4199, 0.9357, 0.0428], ["H", "2i", 0.4688, 0.3925, 0.0632], ["H", "2i", 0.4988, 0.3146, 0.2032], ["H", "2i", 0.5125, 0.7324, 0.4105], ["Co", "2i", 0.2366, 0.1184, 0.6948], ["C", "2i", 0.0557, 0.8119, 0.695], ["C", "2i", 0.1145, 0.4302, 0.2975], ["C", "2i", 0.0557, 0.5163, 0.6343], ["C", "2i", 0.0958, 0.7876, 0.079], ["C", "2i", 0.1009, 0.8546, 0.9302], ["C", "2i", 0.1516, 0.2375, 0.0995], ["C", "2i", 0.1525, 0.3068, 0.951], ["C", "2i", 0.2244, 0.8092, 0.1754], ["C", "2i", 0.2248, 0.8649, 0.0182], ["C", "2i", 0.2723, 0.3208, 0.0403], ["C", "2i", 0.2449, 0.7569, 0.6262], ["C", "2i", 0.2382, 0.6124, 0.5976], ["C", "2i", 0.2994, 0.2415, 0.1926], ["C", "2i", 0.4564, 0.8505, 0.585], ["O", "2i", 0.0353, 0.8662, 0.4205], ["O", "2i", 0.0287, 0.9388, 0.7263], ["O", "2i", 0.0691, 0.7653, 0.2356], ["O", "2i", 0.3735, 0.2085, 0.4699], ["O", "2i", 0.4814, 0.8681, 0.1913], ["O", "2i", 0.4614, 0.984, 0.6061], ["O", "2i", 0.508, 0.7144, 0.3431]], "relaxed_in": "r²SCAN+rVV10", "starting_structure": "a measured one from the Crystallography Open Database"}, "ground_state": {"method": "r²SCAN+rVV10", "program": "dft", "energy_above_hull_meV_per_atom": 160}, "notes_on_the_results": {"notes": ["By their coarse meshes of k-points, the list's energies can be several meV off.", "The lowest orders that were compared lie within 1 meV per magnetic atom of each other, so in this method the crystal would order only below about 10 K, if at all, unless other pairs of spins couple more strongly.", "The magnetic order is undecided, since the lowest states are too close to rank with confidence. One of them has opposed spins and no net moment, and the values are for another.", "No state is clearly lower than this one, of those found from 17 collinear starts. The list's distances and energies, per Co, are from rougher runs with fewer k-points, on the structure relaxed from parallel spins. With the full k-points, and relaxed only where that promised a gain, the best other state lies 0.7 meV per Co lower. That is so slight that parallel spins are shown by convention. The list leaves out further states, from 0.0 up."]}}